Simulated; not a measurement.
{"formula": "GaAsO4", "space_group": "P3_121", "property": "point defect", "of": {"defect": "Si on As's site"}, "method": {"name": "HSE06 supercell at one k-point, with the atoms held where r²SCAN left them after a search in PBEsol, and corrected for its size", "program": "VASP 6.6.1, with our DFT code for the band gap and the permittivities, and pydefect 0.10.1 for the correction", "known_error": "Only two deep acceptors' levels were checked, which were 0.06 and 0.13 eV deeper than measured; it binds localised holes less deeply than our study in r²SCAN, by up to 2 eV in the widest gaps."}, "notes": ["Charges from +3 to −1 were calculated, in a supercell of 72 atoms whose images lie 10.0 Å apart. There, at one mean-value k-point, away from Γ, VASP relaxed 13 defect structures with PBEsol, and then, with r²SCAN, the best at each charge that the defect held. A relaxation stops, often at its first step in the second functional, once it is predicted to gain under 4 meV more in the first or 8 meV in the second, and that gain is counted. One that runs out of steps may have up to 50 meV left. The size correction (after Kumagai and Oba) uses a static permittivity of 5.9 to 6.0 by axis.", "Only the nearest neighbours are listed, so longer bonds may be left out.", "The remaining notes are on the crystal's structure and ground state.", "The gap in r²SCAN is typically 20 to 30% too narrow, by our tests."], "caution": "Some of these results are doubtful; see the notes after them.", "structure": {"cell": {"a": 4.999, "c": 11.439}, "sites": [["Ga", "3a", 0.451, 0, "1/3"], ["As", "3b", 0.4491, 0, "5/6"], ["O", "6c", 0.0801, 0.6825, 0.2836], ["O", "6c", 0.1014, 0.7044, 0.7949]], "relaxed_in": "r²SCAN", "starting_structure": "a measured one from the Crystallography Open Database"}, "values": {"host_band_gap_eV": 5.41, "stable_charges": [0, -1], "further_charges_may_be_stable": true, "transition_levels": [{"charges": "0/-1", "above_valence_band_eV": 1.76, "below_conduction_band_eV": 3.64}]}, "ground_state": {"method": "r²SCAN", "program": "our DFT code", "energy_above_hull_meV_per_atom": 0, "magnetic_order": "none"}, "notes_on_the_results": {"notes": ["VASP then ran HSE06 on two of the defect's structures and on the perfect cell, with the atoms held. Those are the states that were stable in r²SCAN or might become so, and the hybrid hasn't tested any other charge. The valence-band top is the perfect cell's highest level, moved by r²SCAN's step from its k-point to the true top, and the gap of 5.4 eV is HSE06's by our DFT code.", "As the Fermi level rises through the gap, the defect's charge goes from 0 to −1. (0/−1) lies 1.76 eV above the valence-band top and 3.64 eV below the conduction-band bottom. No positive state was found to be stable in the gap (but no starting structure put a second hole into the first one's distortion).", "Counting from the valence-band top, the study from r²SCAN's energies, in the same gap, has (0/−1) at 2.52 eV. That study's energy at a charge of 0 isn't plain r²SCAN's, whose self-interaction tends to spread a carrier. The trapped hole's energy is taken from its orbital, as calculated in the same structure without that carrier.", "At a charge of −1, it has 4 O at 1.62 Å, where As had 4 O at 1.68 Å. At a charge of 0, with one unpaired electron and 88% of the atoms' spin on two O, it has 4 O at 1.59 to 1.68 Å, where As had 4 O at 1.68 Å.", "With self-interaction taken out, the study in r²SCAN traps a hole 2.52 eV from the valence-band top, at a charge of 0. Methods can differ by half an eV or more on such a carrier, even on one structure.", "HSE06 often makes so wide a gap too narrow, by a few tenths of an eV or, in the widest, by over 2 eV, so levels may lie further from one edge or both than is given, and one just inside the true gap may be missed."]}, "run_times": {"this_property": ["Our DFT code, r²SCAN single point (18 atoms, 50 k-points): 8 s on 4 vCPUs (AMD EPYC 9R45).", "Our DFT code, HSE06 single point (18 atoms, 36 k-points): 29 s on 16 vCPUs (AMD EPYC).", "Our DFT code, r²SCAN single point with band energies (18 atoms, 72 k-points, bands at 4 k-points): 12 s on 4 vCPUs (Intel Xeon 6975P-C).", "Our DFT code, r²SCAN DFPT Γ-point phonons, permittivity and Born charges with their ground state (18 atoms, 50 k-points, further k-points of its own for the field's response): 1.8 min on 4 vCPUs (Intel Xeon 6975P-C).", "pydefect, finite-size charge corrections, 22 runs: 2 to 3 s each on 4 vCPUs, summing to 46 s.", "Its runs, timed or not, include those on the perfect crystal, and the semilocal search for the defect's structures."]}}